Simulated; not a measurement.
{"formula": "C14H12Br2S3", "space_group": "P2_12_12", "property": "orbital make-up of the electronic states", "method": {"name": "r²SCAN+rVV10, with Löwdin's projections of the states", "program": "our DFT code", "known_error": "In our tests on 61 crystals, our DFT code and VASP agreed within 0.05 eV on a centre and 1 point on a share nine times in ten, but another choice of orbitals often changes a share by 10 to 60% of itself, and typically moves a centre by 0.1 eV, or by 0.3 for an early metal's d and 0.7 for a metal's p."}, "notes": ["Our DFT code projects the states on free atoms' orbitals, made orthogonal by Löwdin's method, and our own script averages over energy, so counts and shares are approximate.", "A shell's centre is the mean energy of the middle 80% of its filled states, over all its element's atoms, and its marks are the means around their 10% and 90% points. Its count includes its share of the bonds, so a formally empty shell has one too.", "Energies are from the valence-band top, and states are counted down to −12 eV, or −17 for C 2p, S 3p and Br 4p. A shell may have gaps between its marks, so its centre is a mean and needn't be a level. Weight in a distant band can pull a mark far out, and the centre too.", "The shares of the highest filled and the lowest empty state are means over any states that are degenerate with them. Those within 0.3 eV can differ, since a flatter band nearby can outweigh that state.", "The rest of the states lies in shells that aren't named, such as most elements' outer s, or in no orbital, as between the atoms.", "These states are calculated without spin–orbit coupling, which would split Br 4p.", "The remaining notes are on the crystal's structure and ground state.", "In a crystal of molecules, the gap in r²SCAN+rVV10 was typically 35 to 45% narrower than by G₀W₀ in our tests."], "values": {"filled_shells": {"C 2p": {"electrons_per_atom": 3.1, "centre_eV": null, "lower_mark_eV": null, "upper_mark_eV": -1.2}, "H 1s": {"electrons_per_atom": 0.7, "centre_eV": -5.68, "lower_mark_eV": -9.7, "upper_mark_eV": -3.1}, "S 3p": {"electrons_per_atom": 4.1, "centre_eV": -2.86, "lower_mark_eV": null, "upper_mark_eV": -0.3}, "Br 4p": {"electrons_per_atom": 5.1, "centre_eV": -2.66, "lower_mark_eV": -5.9, "upper_mark_eV": -1.1}}, "shares_within_0.3_eV_of_the_valence_band_top_percent": {"S 3p": 69, "C 2p": 24, "H 1s": 2, "Br 4p": 1, "the rest": 3}, "shares_within_0.3_eV_of_the_conduction_band_bottom_percent": {"C 2p": 53, "S 3p": 26, "Br 4p": 4, "H 1s": 2, "the rest": 15}, "shares_of_the_highest_filled_state_percent": {"S 3p": 82, "C 2p": 11, "H 1s": 2, "Br 4p": 1, "the rest": 4}, "shares_of_the_lowest_empty_state_percent": {"C 2p": 58, "S 3p": 20, "Br 4p": 4, "H 1s": 2, "the rest": 16}}, "structure": {"cell": {"a": 12.563, "b": 13.028, "c": 4.665}, "sites": [["C", "4c", 0.0854, 0.1635, 0.1629], ["C", "4c", 0.1691, 0.1843, 0.9457], ["C", "4c", 0.1725, 0.7138, 0.4715], ["C", "4c", 0.1772, 0.2758, 0.7916], ["C", "4c", 0.1779, 0.6217, 0.3218], ["C", "4c", 0.2438, 0.1077, 0.8843], ["C", "4c", 0.245, 0.7918, 0.4143], ["H", "4c", 0.0621, 0.2319, 0.2826], ["H", "4c", 0.1115, 0.1047, 0.314], ["H", "4c", 0.1123, 0.7258, 0.6342], ["H", "4c", 0.1212, 0.561, 0.3659], ["H", "4c", 0.2406, 0.8642, 0.5284], ["H", "4c", 0.24, 0.0366, 1.005], ["S", "2a", 0, 0, 0.749], ["S", "4c", 0.0417, 0.8802, 0.0077], ["Br", "4c", 0.0778, 0.3839, 0.8621]], "relaxed_in": "r²SCAN+rVV10", "starting_structure": "a measured one from the Crystallography Open Database"}, "ground_state": {"method": "r²SCAN+rVV10", "program": "our DFT code", "energy_above_hull_meV_per_atom": 143, "magnetic_order": "none"}, "notes_on_the_results": {"notes": ["Part of C 2p lies far down, among the s bands, which pull its lower mark down to −11.7 eV, and can pull its centre too, which comes out at −5.35 eV, so neither is given as a value.", "Part of S 3p lies far down, among the s bands, which pull its lower mark down to −8.5 eV, so that isn't given as a value."]}, "run_times": {"this_property": ["Our DFT code, r²SCAN+rVV10 single point with density of states (62 atoms, 54 k-points, 300-point k-mesh for the density of states): 2.8 min on 16 vCPUs (Intel Xeon)."]}}